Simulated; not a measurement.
{"formula": "TlAgPSe3", "space_group": "P2_1/c", "property": "electric field gradients and quadrupole couplings", "method": {"name": "r²SCAN+rVV10", "program": "dft", "known_error": "In our tests on 74 crystals, 83 quadrupole couplings of various elements lay typically 10% from the measured ones, and within 25% four times in five, though small ones can be far off."}, "notes": ["The gradients are for atoms at rest. Vzz is the tensor's principal value of largest size. A site's number counts its element's sites in the structure's order.", "Spin–orbit coupling is left out, which can move the gradients at and beside Tl. In our tests it moved some heavy elements' by next to nothing, and Bi's in Bi₂Se₃ by over half.", "We haven't compared a gradient at Tl1 and Tl2 with measurement, so the known error doesn't cover it.", "The remaining notes are on the crystal's structure and ground state.", "r²SCAN+rVV10 puts Cu's and Ag's filled d levels too high, so such a compound's gap is typically 0.6 to 1.1 eV too narrow, and can close."], "values": {"sites": {"Tl1": {"Vzz_1e21_V_per_m2": -9.13, "asymmetry": 0.63}, "Tl2": {"Vzz_1e21_V_per_m2": 13.0, "asymmetry": 0.17}, "Ag1": {"Vzz_1e21_V_per_m2": -4.31, "asymmetry": 0.44, "Vzz_axis": "at 25° to its shortest bond (to Se)"}, "Ag2": {"Vzz_1e21_V_per_m2": 2.42, "asymmetry": 0.32, "Vzz_axis": "at 66° to its shortest bond (to Se)"}, "P1": {"Vzz_1e21_V_per_m2": -0.72, "asymmetry": 0.5}, "P2": {"Vzz_1e21_V_per_m2": -0.36, "asymmetry": 0.35}, "Se1": {"Vzz_1e21_V_per_m2": 40.0, "asymmetry": 0.14}, "Se2": {"Vzz_1e21_V_per_m2": 41.3, "asymmetry": 0.41}, "Se3": {"Vzz_1e21_V_per_m2": 44.5, "asymmetry": 0.05}, "Se4": {"Vzz_1e21_V_per_m2": 41.6, "asymmetry": 0.36}, "Se5": {"Vzz_1e21_V_per_m2": 43.4, "asymmetry": 0.43}, "Se6": {"Vzz_1e21_V_per_m2": 43.3, "asymmetry": 0.24}}}, "structure": {"cell": {"a": 10.242, "b": 12.56, "c": 9.617, "beta": 96.43}, "sites": [["Tl", "4e", 0.0776, 0.1169, 0.1157], ["Tl", "4e", 0.3235, 0.6765, 0.8879], ["Ag", "4e", 0.2117, 0.5534, 0.291], ["Ag", "4e", 0.3303, 0.183, 0.7618], ["P", "4e", 0.0466, 0.0816, 0.5041], ["P", "4e", 0.4347, 0.0243, 0.0856], ["Se", "4e", 0.0696, 0.1258, 0.7271], ["Se", "4e", 0.1027, 0.6876, 0.1032], ["Se", "4e", 0.2292, 0.0725, 0.4088], ["Se", "4e", 0.2698, 0.5889, 0.5581], ["Se", "4e", 0.3781, 0.193, 0.0408], ["Se", "4e", 0.4535, 0.5055, 0.2073]], "relaxed_in": "r²SCAN+rVV10", "starting_structure": "a calculated one from the Materials Project"}, "ground_state": {"method": "r²SCAN+rVV10", "program": "dft", "energy_above_hull_meV_per_atom": 0, "magnetic_order": "none"}, "notes_on_the_results": {"notes": ["By Löwdin's projections, Ag1's d orbitals hold 9.87 electrons, and dxy + dx²−y² − (dxz + dyz)/2 − dz² is +0.02, with z along the axis of Vzz; Ag2's d orbitals hold 9.91 electrons, and dxy + dx²−y² − (dxz + dyz)/2 − dz² is −0.01, with z along the axis of Vzz. These counts move charge from anions to cations, so they compare only between sites with like neighbours, and to about 0.03 electron. A positive imbalance makes Vzz more positive, but uneven p orbitals, which aren't counted, often outweigh it."]}, "run_times": {"this_property": ["r²SCAN+rVV10 single point with electric field gradients (48 atoms, 36 k-points): 1.9 min on 16 vCPUs (Intel Xeon).", "r²SCAN+rVV10 single point (48 atoms, 36 k-points): 1.9 min on 16 vCPUs (Intel Xeon).", "Together these used 60 vCPU-minutes."]}}